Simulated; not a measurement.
{"formula": "BaLaAuTeSe2", "space_group": "Cmcm", "property": "point defect", "of": {"defect": "Ba vacancy"}, "method": {"name": "DD-RSH-CAM supercell at one k-point, with the atoms held where r²SCAN+rVV10 left them after a search in PBEsol, and corrected for its size", "program": "VASP 6.6.1, with our DFT code for the band gap and the permittivities, and pydefect 0.10.1 for the correction"}, "notes": ["Charges from +2 to −2 were calculated, in a supercell of 48 atoms whose images lie 9.8 Å apart. There, at one mean-value k-point, away from Γ, VASP relaxed 16 defect structures with PBEsol, and then, with r²SCAN+rVV10, the best at each charge that the defect held. A relaxation stops, often at its first step in the second functional, once it is predicted to gain under 4 meV more in the first or 8 meV in the second, and that gain is counted. One that runs out of steps may have up to 50 meV left. The size correction (after Kumagai and Oba) uses a static permittivity of 12.3 to 19.6 by axis.", "The remaining notes are on the crystal's structure and ground state.", "The gap in r²SCAN+rVV10 is typically 20 to 30% too narrow, by our tests."], "caution": "Some of these results are doubtful; see the notes after them.", "structure": {"cell": {"a": 4.371, "b": 14.642, "c": 11.563}, "sites": [["Ba", "4c", 0, 0.2272, 0.25], ["La", "4a", 0, 0, 0], ["Au", "4c", 0, 0.5272, 0.25], ["Te", "4c", 0, 0.9084, 0.25], ["Se", "8f", 0, 0.3656, 0.5664]], "relaxed_in": "r²SCAN+rVV10", "starting_structure": "a calculated one from the Open Quantum Materials Database"}, "values": {"stable_charges": null, "transition_levels": null}, "ground_state": {"method": "r²SCAN+rVV10", "program": "our DFT code", "energy_above_hull_meV_per_atom": 62, "magnetic_order": "none"}, "notes_on_the_results": {"notes": ["VASP then ran DD-RSH-CAM on two of the defect's structures and on the perfect cell, with the atoms held. Those are the states that were stable in r²SCAN or might become so, and the hybrid hasn't tested any other charge. The valence-band top is the perfect cell's highest level, moved by r²SCAN's step from its k-point to the true top, and the gap of 1.9 eV is DD-RSH-CAM's by our DFT code. These values leave out spin–orbit coupling, which narrows the ground state's gap by 0.08 eV. DD-RSH-CAM's share of exact exchange falls from 100% at short range to 14% at long range, which is the inverse of the crystal's electronic permittivity, and is half way between at 0.4 Å. Where a band edge is made of d levels whose shell isn't full, DD-RSH-CAM's gap can be far too wide: by 1 to 3 eV in the monoxides from MnO to NiO (Liu et al., 2020, J. Phys.: Condens. Matter 32, 015502). In our tests it is 0.7 eV too wide in TiO₂, whose shell is empty, and in LiCoO₂, whose cobalt has no moment, it is 6.5 eV where HSE06 gives 4.2.", "Its levels in DD-RSH-CAM aren't settled, since at a charge of −1 a carrier has a wide orbital, which in so small a cell gains up to 0.2 eV too much by exchange with itself.", "Counting from the valence-band top, the study from r²SCAN+rVV10's energies, in HSE06's gap of 1.8 eV, has (0/−1) shallow, about 0.027 eV from the valence-band top by a hydrogen-like model; (−1/−2) shallow, about 0.11 eV from the valence-band top by a hydrogen-like model.", "These further numbers aren't settled. By DD-RSH-CAM's own states, at −1 and −2, (−1/−2) lies 0.47 eV above the valence-band top. The energy of so spread a hole depends on the cell. At its one k-point, the perfect crystal's highest filled level lies 0.10 eV below the valence-band top, and the hole gains up to 0.22 eV by exchange with itself."], "on_the_method": {"known_error": "This sort of defect wasn't checked systematically, but donors' levels deeper than 0.1 eV were 0.4 eV from measured ones on average, and anion vacancies' 0.2 eV."}}, "run_times": {"this_property": ["Our DFT code, r²SCAN DFPT permittivity and Born charges with their ground state (12 atoms, 80 k-points, further k-points of its own for the field's response): 63 s on 16 vCPUs (AMD EPYC).", "Our DFT code, RPA@r²SCAN dielectric matrix at one q-point with its ground state (12 atoms, 3 k-points, 1,544 empty bands, 150 eV screening cutoff): 46 s on 16 vCPUs (AMD EPYC).", "Our DFT code, DD-RSH-CAM single point (12 atoms, 48 k-points): 5.6 min on 16 vCPUs (Intel Xeon).", "Our DFT code, DD-RSH-CAM's screened stand-in single point with band energies (12 atoms, 48 k-points, bands at 1 k-point): 9.8 min on 16 vCPUs (Intel Xeon).", "Our DFT code, r²SCAN single point, 2 runs (12 atoms): 12 s (24 k-points) and 22 s (120 k-points) on 4 vCPUs (AMD EPYC).", "Our DFT code, r²SCAN single point with band energies (12 atoms, 24 k-points, bands at 57 k-points): 11 s on 16 vCPUs (AMD EPYC).", "Our DFT code, r²SCAN single point with band energies (12 atoms, 24 k-points, bands at 12 k-points): 21 s on 4 vCPUs (AMD EPYC).", "Our DFT code, HSE06 single point with band energies (12 atoms, 48 k-points, bands at 1 k-point): 3.9 min on 16 vCPUs (AMD EPYC).", "Our DFT code, r²SCAN single point with band energies (12 atoms, 81 k-points, bands at 4 k-points): 19 s on 4 vCPUs (AMD EPYC).", "Our DFT code, r²SCAN DFPT Γ-point phonons, permittivity and Born charges with their ground state (12 atoms, 80 k-points, further k-points of its own for the field's response): 1.8 min on 16 vCPUs (AMD EPYC).", "pydefect, finite-size charge corrections, 12 runs: 2 to 5 s each on 4 vCPUs, summing to 36 s.", "Its runs, timed or not, include those on the perfect crystal, and the semilocal search for the defect's structures."]}}